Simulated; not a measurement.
{"formula": "KInBr4", "space_group": "Pnna", "property": "point defect", "of": {"defect": "Ba on K's site"}, "method": {"name": "r²SCAN+rVV10 supercell at one k-point, searched from several starting structures in PBEsol, corrected for its size, and set against HSE06's band edges", "program": "VASP 6.6.1, with our DFT code for the band edges and the permittivity, and pydefect 0.10.1 for the correction"}, "notes": ["Charges from +1 to −3 were calculated, in a supercell of 48 atoms whose images lie 12.9 Å apart. There, at one mean-value k-point, away from Γ, VASP relaxed 18 defect structures with PBEsol, and then, with r²SCAN+rVV10, the best at each charge that the defect held. A relaxation stops, often at its first step in the second functional, once it is predicted to gain under 4 meV more in the first or 8 meV in the second, and that gain is counted. One that runs out of steps may have up to 50 meV left. The size correction (after Kumagai and Oba) uses a static permittivity of 5.0 to 5.7 by axis.", "Only the nearest neighbours are listed, so longer bonds may be left out.", "The remaining notes are on the crystal's structure and ground state.", "The gap of a halide in r²SCAN+rVV10 is typically 25 to 35% too narrow, by our tests."], "caution": "Some of these results are doubtful; see the notes after them.", "values": {"stable_charges": null, "transition_levels": null, "formation_energy_with_fermi_level_at_valence_band_top_eV": null, "formation_energy_with_fermi_level_in_mid_gap_eV": null}, "structure": {"cell": {"a": 7.864, "b": 10.199, "c": 10.325}, "sites": [["K", "4d", 0.177, 0.25, 0.25], ["In", "4c", 0.25, 0, 0.6793], ["Br", "8e", 0.0049, 0.546, 0.3208], ["Br", "8e", 0.1521, 0.6923, 0.9549]], "relaxed_in": "r²SCAN+rVV10", "starting_structure": "a measured one from the Crystallography Open Database"}, "ground_state": {"method": "r²SCAN+rVV10", "program": "our DFT code", "energy_above_hull_meV_per_atom": 0, "magnetic_order": "none"}, "notes_on_the_results": {"notes": ["The band edges are HSE06's, by our DFT code, 4.1 eV apart. Aligned by the mean electrostatic potential, HSE06's valence-band top lies 0.46 eV below r²SCAN+rVV10's, and its conduction-band bottom 0.25 eV above r²SCAN+rVV10's, whose gap is 3.38 eV with the supercell's settings. Unless it is said below, a deep level stays put while those edges move, so its depth changes by that edge's shift.", "The defect's levels aren't settled, since at a charge of −2 and −3 the whole cell rearranged. Started from the same rearrangement, the perfect supercell gains nothing that matters in PBEsol, so the rearrangement is the defect's own, and reaches too far for this cell.", "The study goes on without counting those runs of the defect, so none of the numbers below is settled. That leaves no calculated state at a charge of −2 and −3, though one there may be stable. It may lie far lower, so any formation energy below may be far too high, and any charge beyond those that were calculated is a guess. As the Fermi level rises through the gap, the defect's charge goes from +1 to 0. (+1/0) lies 2.99 eV above the valence-band top and 1.11 eV below the conduction-band bottom: its electron traps itself on a single In (one with 4 Br neighbours). That comes from the closed shell's own orbital, counted from the band edge, which avoids the self-interaction that spreads such a carrier. This level moves with that edge, so HSE06's shift is no part of its depth. In our tests an electron that spreads this far over its neighbours came out up to 1 eV deeper than in HSE06, where that charge often wasn't stable. A missing state could only deepen the donor level.", "At a charge of +1, it has 8 Br at 3.32 to 3.38 Å, where K had 8 Br at 3.33 to 3.39 Å. At a charge of 0 the defect has the trapped electron. 41% of its orbital is on one In, with 53% in all on four Br nearby. The In's 4 bonds to Br, of 2.50 to 2.55 Å, lengthen by between 0.19 and 0.23 Å.", "Formation energy, not settled: 0.02 eV with the Fermi level in mid-gap (−2.03 eV at the valence-band top and 0.96 eV at the conduction-band bottom), under the conditions of growth that favour the defect most, with chemical potentials, counted from the elements at 0 K, of −5.40 eV for Ba and −2.89 eV for K, in equilibrium with solid InBr₃ from the Materials Project, solid BaBr₂ from the Materials Project and solid KInBr₃ from the Materials Project. Where the energy is below zero, the defect would form until it had moved the Fermi level.", "At a charge of 0 the defect can capture a hole from the valence-band top, which frees 2.99 eV. Its luminescence isn't settled, since its levels aren't, so these numbers are only for information. The atoms then move, by 5.0 amu^½ Å in mass-weighted distance, and give 1.02 eV to phonons, so the emission peaks at 1.97 eV. Of that relaxation, 0.21 eV is the correction for the cell's size, mostly for the ions' polarisation beyond it. The motion and its forces are only those within the cell. By the forces that set off that motion, the phonons' mean energy is 17 meV, and so the Huang–Rhys factor is 59. That makes the band 0.31 eV wide at half its height in the cold, and 0.55 eV at 300 K. The two states' parabolas cross 0.95 eV up, which is the classical barrier to capture without light. Any error in HSE06's gap passes into these energies.", "At a charge of −3 at least one starting structure didn't settle, or rearranged the whole cell, and is left out. At a charge of −1 the extra electrons spread widely from each of the search's usual starting structures that settled in PBEsol, whose conduction band lies too low. So four distorted starting structures were relaxed again at a k-point where that band lies 0.30 eV higher. The lowest structure that kept those electrons localised was relaxed in r²SCAN+rVV10 at the usual k-point, and kept them there too.", "These further numbers aren't settled. States at a charge of −2 and −3 aren't counted, since the whole cell rearranged. If they are counted, then by r²SCAN+rVV10's own states, at +1, −1, −2 and −3, without the trapped one, (+1/−2) lies 0.39 eV below the conduction-band bottom, and (−2/−3) lies 0.03 eV below the conduction-band bottom."], "on_the_method": {"known_error": "Twenty donors' levels were 0.15 eV from measured ones on average, but the seven deeper than 0.1 eV were 0.4 off and the worst 1.4; formation energies were 0.5 eV off for Schottky and Frenkel pairs, nearly all in halides, and a like calculation of neutral oxygen vacancies was 0.8 eV off."}}, "run_times": {"this_property": ["Our DFT code, r²SCAN single point (24 atoms, 3×3×3 k-mesh): 20 s on 4 vCPUs (AMD EPYC).", "Our DFT code, r²SCAN single point (24 atoms, 54 k-points): 12 s on 16 vCPUs (AMD EPYC).", "Our DFT code, r²SCAN single point with band energies (24 atoms, 3×3×3 k-mesh, bands at 47 k-points): 15 s on 16 vCPUs (AMD EPYC).", "Our DFT code, r²SCAN single point with band energies (24 atoms, 3×3×3 k-mesh, bands at 4 k-points): 34 s on 4 vCPUs (AMD EPYC).", "Our DFT code, HSE06 single point (24 atoms, 8 k-points): 1.8 min on 32 vCPUs (Intel Xeon).", "Our DFT code, r²SCAN single point with band energies (24 atoms, 36 k-points, bands at 4 k-points): 8 s on 16 vCPUs (AMD EPYC).", "Our DFT code, r²SCAN DFPT Γ-point phonons, permittivity and Born charges with their ground state (24 atoms, 3×3×3 k-mesh, further k-points of its own for the field's response): 1.8 min on 16 vCPUs (Intel Xeon).", "pydefect, finite-size charge corrections, 28 runs: 1 to 3 s each on 4 vCPUs (AMD EPYC), summing to 52 s.", "Its runs, timed or not, include those on the perfect crystal, and any on an element, but not those behind its hull of competing phases."]}}